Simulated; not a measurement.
{"material": "amorphous In₆₄Sn₃₆ oxide", "family": "amorphous oxide semiconductors", "design": {"base": "In", "second": "Sn", "second_percent": 36, "third": null, "third_percent": 0, "fourth": null, "fourth_percent": 0}, "nominal_atomic_percent": {"In": 23.88, "O": 62.69, "Sn": 13.43}, "method": "One cell of this glass, which learned potentials quenched from the melt and DFT then relaxed. One cell's values scatter about the glass's. Springs kept the hot anions from pairing. So fast a quench leaves more disorder than a real glass has, and the composition may really crystallise or unmix. VASP then calculated the cells in r²SCAN+rVV10 at one k-point, without spin. A cell counts as relaxed if no force is over 0.15 eV/Å. A learned potential proposes how the ions follow a strain or a field, and directions in which it slides are pinned. That can leave one cell's modulus a fifth too high. The moduli are Voigt's averages, an upper bound. Neighbours are counted within 1.32 times the cation's usual distance to its three nearest anions, and their means are over the cations. The mean bond length averages each kind of bond's median. The formation energy is from the elements' crystals and molecules, whose runs had their own cutoff and k-meshes, with no correction. The electrons' responses are plain r²SCAN's. The spectrum is of independent electrons on a finer mesh, with the empty bands raised by HSE06's shift. Tauc's line is fitted where α is 30,000 to 200,000 per cm, and no gap is given where it ends well below the cells' lowest transitions. The index is at 633 nm, from ε∞ in a finite field, with that spectrum's dispersion.", "check_against_measurements": {"summary": "Against measurements on dense films and bulk glasses of oxides and oxynitrides, this method's mean error, and its root-mean-square error in a change, were: density 1% low and 5% (45 cases); Young's modulus 18% low and 21% (29 cases); index 1% high and 3% (34 cases); dielectric constant κ 3% low and 37% (76 cases); Tauc gap 13% low and 23% (31 cases, and 1 with no value). Over amorphous materials of all sorts, they were 1% high and 2% for 50 bond lengths, and 1% high and 13% for 53 coordination numbers. No formation energy or thermal conductivity was compared.", "properties": {"density": {"bar": "met", "least_change_taken_as_resolved": "12%"}, "Young's modulus": {"bar": "missed, with an error in a change of 21% (23% among films), against a bar of 11% and 64% for predicting no change", "least_change_taken_as_resolved": "26%"}, "refractive index": {"bar": "missed, with an error in a change of 4.1% among films, against a bar of 3.5% and 19% for predicting no change", "least_change_taken_as_resolved": "7%"}, "dielectric constant κ": {"bar": "missed, with an error in a change of 37% (45% among films), against a bar of 15% and 90% for predicting no change", "least_change_taken_as_resolved": "57%"}, "mean bond length": {"bar": "missed, with an error in a change of 2.7% among films, against a bar of 2% and 22% for predicting no change", "least_change_taken_as_resolved": "4%"}, "mean coordination number": {"bar": "missed, with an error in a change of 13% (15% among films), against a bar of 10% and 69% for predicting no change", "least_change_taken_as_resolved": "17%"}}}, "atoms_in_the_cell": {"In": 24, "O": 62, "Sn": 13}, "density_g_per_cm3": 6.747, "youngs_modulus_gpa": 120.917, "mean_coordination": 5.703, "mean_bond_length_angstrom": 2.12, "formation_energy_ev_per_atom": -1.782, "bulk_modulus_gpa": 121.271, "shear_modulus_gpa": 45.327, "failures": [], "structure_from_the_learned_potential": {"cubic_cell_side_angstrom": 10.978, "positions_angstrom": {"In": [[5.488, 6.531, 1.366], [1.343, 1.362, 6.398], [5.305, 8.14, 9.575], [2.187, 1.751, 1.36], [2.426, 10.697, 9.49], [4.455, 2.095, 7.791], [2.019, 4.933, 6.662], [1.179, 2.895, 9.423], [2.562, 7.062, 4.055], [0.202, 4.107, 4.06], [0.756, 7.379, 9.595], [5.668, 3.382, 2.059], [9.144, 2.553, 7.625], [2.352, 8.147, 1.061], [7.635, 8.473, 6.344], [6.946, 10.913, 8.554], [10.56, 7.298, 5.266], [9.501, 3.329, 1.425], [2.773, 8.394, 7.16], [8.283, 8.397, 10.221], [6.289, 5.384, 7.716], [6.759, 2.832, 10.05], [10.434, 10.722, 0.135], [10.117, 0.842, 3.338]], "O": [[6.547, 9.912, 10.451], [3.838, 9.327, 8.64], [9.685, 8.276, 6.789], [6.996, 8.76, 8.298], [8.322, 2.164, 5.8], [2.358, 6.09, 10.396], [5.993, 0.93, 6.926], [5.948, 9.994, 2.168], [8.277, 0.029, 3.672], [2.583, 3.512, 0.024], [1.255, 9.28, 10.533], [3.532, 6.118, 5.71], [6.318, 2.319, 4.03], [8.136, 1.581, 9.125], [10.677, 1.134, 7.682], [5.125, 5.07, 3.071], [2.612, 6.235, 2.186], [3.92, 2.231, 2.524], [8.284, 10.556, 6.664], [6.443, 1.851, 0.935], [5.207, 4.664, 0.367], [1.151, 3.448, 2.285], [0.871, 8.323, 3.975], [4.733, 7.453, 3.577], [3.168, 9.029, 5.222], [9.582, 2.828, 3.592], [9.69, 6.884, 9.446], [2.528, 1.367, 8.168], [0.985, 5.831, 4.952], [5.345, 1.138, 9.547], [7.221, 7.304, 2.287], [3.806, 3.045, 6.01], [2.65, 4.033, 8.373], [6.285, 6.947, 6.257], [9.103, 5.325, 4.812], [9.586, 9.878, 9.323], [2.487, 0.894, 4.726], [8.055, 4.459, 8.173], [5.345, 3.74, 8.768], [6.822, 6.963, 10.519], [0.053, 10.902, 5.171], [7.675, 4.379, 2.646], [3.439, 0.218, 0.401], [4.65, 6.315, 8.645], [8.209, 4.085, 10.931], [1.005, 1.127, 10.547], [0.896, 3.308, 5.837], [9.054, 7.937, 3.904], [0.496, 7.075, 0.739], [5.069, 0.201, 4.624], [9.614, 1.283, 1.292], [3.039, 9.445, 2.688], [4.33, 8.003, 0.479], [10.62, 3.874, 8.332], [6.704, 9.277, 4.628], [10.318, 5.246, 2.306], [6.35, 4.441, 5.726], [10.884, 4.19, 10.868], [9.018, 9.322, 1.1], [1.41, 6.887, 7.606], [1.235, 9.841, 7.601], [0.911, 0.207, 2.418]], "Sn": [[9.411, 4.951, 9.586], [10.231, 10.172, 7.372], [1.661, 10.153, 4.04], [7.84, 3.648, 4.577], [3.825, 4.829, 9.84], [7.83, 9.254, 2.741], [4.195, 1.97, 4.446], [8.706, 6.167, 2.953], [5.407, 0.182, 0.494], [1.303, 5.174, 1.052], [5.318, 5.93, 4.828], [7.052, 0.564, 5.235], [4.78, 9.418, 3.778]]}}, "structure_relaxed_by_dft": {"cubic_cell_side_angstrom": 10.92, "positions_angstrom": {"In": [[5.308, 6.565, 1.786], [1.267, 1.244, 6.468], [5.136, 8.196, 9.266], [2.258, 1.474, 1.443], [2.266, 10.58, 9.285], [4.366, 2.51, 7.744], [1.569, 4.928, 6.813], [1.383, 2.888, 9.472], [2.219, 6.698, 3.831], [0.646, 3.819, 3.925], [1.078, 7.524, 9.509], [5.595, 3.372, 2.116], [9.183, 2.692, 7.578], [2.698, 8.728, 1.071], [7.119, 8.398, 6.456], [6.557, 0.13, 8.275], [10.19, 7.215, 5.182], [9.591, 3.285, 1.407], [2.537, 8.187, 6.795], [8.345, 8.363, 10.162], [6.515, 5.519, 7.883], [6.841, 2.773, 10.106], [10.332, 10.713, 0.074], [10.069, 0.892, 3.284]], "O": [[6.509, 9.768, 10.143], [3.06, 8.67, 8.828], [9.264, 8.283, 6.64], [5.616, 9.352, 7.536], [8.399, 2.265, 5.744], [2.208, 5.989, 10.43], [5.666, 1.355, 6.598], [5.939, 9.797, 2.043], [8.271, 10.862, 3.709], [2.78, 3.468, 0.129], [1.092, 9.263, 10.668], [3.131, 6.16, 5.786], [6.377, 2.418, 3.994], [7.963, 1.609, 8.864], [10.511, 1.115, 7.71], [5.401, 5.04, 3.381], [2.366, 4.779, 2.967], [3.948, 2.097, 2.6], [7.985, 10.545, 6.638], [6.382, 1.798, 0.978], [5.202, 4.837, 0.591], [0.822, 2.857, 2.064], [1.101, 8.273, 4.767], [4.245, 7.354, 3.415], [3.396, 9.357, 5.367], [9.619, 2.931, 3.638], [9.997, 6.892, 10.02], [2.584, 1.397, 8.122], [0.579, 5.656, 4.973], [5.208, 1.2, 9.527], [7.322, 7.238, 1.679], [3.928, 3.438, 5.7], [2.839, 4.042, 8.324], [5.845, 6.782, 6.281], [8.654, 5.667, 4.628], [9.536, 9.808, 9.182], [2.528, 0.977, 4.817], [8.416, 4.666, 8.007], [5.518, 3.848, 8.912], [7.183, 7.337, 8.828], [10.914, 10.893, 5.149], [7.737, 4.299, 2.458], [3.45, 10.799, 0.318], [4.631, 6.258, 8.713], [8.373, 4.071, 10.738], [1.077, 1.075, 10.486], [0.953, 3.169, 5.845], [9.332, 7.932, 3.355], [1.623, 7.107, 1.847], [5.379, 0.128, 4.404], [9.43, 1.235, 1.25], [3.179, 9.8, 2.796], [4.458, 7.854, 0.371], [10.892, 3.94, 8.228], [6.712, 8.655, 4.349], [10.407, 5.241, 2.124], [6.494, 4.3, 6.012], [0.124, 4.146, 10.785], [8.928, 9.373, 0.969], [1.072, 6.846, 7.566], [1.114, 9.854, 7.443], [0.874, 10.913, 2.475]], "Sn": [[9.674, 5.016, 9.524], [10.005, 10.122, 7.221], [1.724, 10.105, 4.185], [7.839, 3.808, 4.533], [3.893, 4.886, 9.928], [7.82, 9.165, 2.649], [4.327, 1.832, 4.562], [8.704, 6.125, 2.64], [5.461, 0.082, 0.437], [1.448, 5.058, 1.187], [4.897, 5.323, 5.262], [7.132, 0.789, 5.178], [4.808, 9.221, 3.875]]}}, "run_times": ["melt and quench on the learned potential PET-MAD-S 1.6 (99 atoms): 5,874 s on 4 vCPUs (Intel Xeon).", "r²SCAN+rVV10 relaxation in VASP, 6 runs (99 to 102 atoms): 604 to 5,262 s each on 16 vCPUs (AMD EPYC, Intel Xeon).", "r²SCAN response to a field in VASP, 4 runs (99 to 102 atoms): 1,759 to 4,080 s each on 16 vCPUs (AMD EPYC, Intel Xeon).", "r²SCAN+rVV10 force constants in VASP, 4 runs (99 to 102 atoms): 785 to 1,230 s each on 16 vCPUs (AMD EPYC, Intel Xeon).", "r²SCAN+rVV10 elastic constants in VASP, 6 runs (99 to 102 atoms): 1,225 to 2,383 s each on 16 vCPUs (AMD EPYC, Intel Xeon).", "HSE06 levels in VASP, 4 runs (99 to 102 atoms): 200 to 307 s each on 16 vCPUs (AMD EPYC, Intel Xeon).", "r²SCAN optical spectrum in VASP, 4 runs (99 to 102 atoms): 1,059 to 2,155 s each on 16 vCPUs (AMD EPYC, Intel Xeon).", "melt and quench on the learned potential PET-MAD-S 1.6 (with VASP's single points, to correct its pressure), 3 runs (102 atoms): 4,476 to 5,258 s each on 16 vCPUs (AMD EPYC).", "melt and quench on the learned potential PET-MAD-S 1.6, 2 runs (99 atoms): 2,923 to 5,347 s each on 16 vCPUs (AMD EPYC)."]}